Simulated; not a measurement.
{"formula": "Cs2PbF5", "space_group": "Immm", "property": "orbital make-up of the electronic states", "method": {"name": "r²SCAN, with Löwdin's projections of the states", "program": "our DFT code", "known_error": "In our tests on 61 crystals, our DFT code and VASP agreed within 0.05 eV on a centre and 1 point on a share nine times in ten, but another choice of orbitals often changes a share by 10 to 60% of itself, and typically moves a centre by 0.1 eV, or by 0.3 for an early metal's d and 0.7 for a metal's p."}, "notes": ["Our DFT code projects the states on free atoms' orbitals, made orthogonal by Löwdin's method, and our own script averages over energy, so counts and shares are approximate.", "A shell's centre is the mean energy of the middle 80% of its filled states, over all its element's atoms, and its marks are the means around their 10% and 90% points. Its count includes its share of the bonds, so a formally empty shell has one too.", "What a shell has below the lowest energy that is counted, as in the 2s bands of N, O and F, is left out, so its count can be short.", "Energies are from the Fermi level, and states are counted down to −12 eV, or −17 for Cs 5p and Pb 6s. A shell may have gaps between its marks, so its centre is a mean and needn't be a level. Weight in a distant band can pull a mark far out, and the centre too.", "Densities of states are of both spins, and are converged to about 5%, except beside narrow peaks and in dips. Those at the Fermi level are averaged over about 0.1 eV, so beside a steep edge they take in its tail.", "The empty d shell of Cs isn't projected on, though those of Ca, Sr and Ba are. So the other atoms' figures take in part of that weight, and can read up to about a fifth higher than they would beside one of those three.", "The rest of the states lies in shells that aren't named, such as most elements' outer s, or in no orbital, as between the atoms. Most metals' empty p shells aren't projected on, so their neighbours' counts and shares take in part of that weight.", "These states are calculated without spin–orbit coupling, which would split Cs 5p and Pb 6p."], "caution": "The crystal's structure or ground state is in some doubt; see the notes after the results.", "structure": {"cell": {"a": 4.536, "b": 6.771, "c": 12.739}, "sites": [["Cs", "4i", 0, 0, 0.33], ["Pb", "2a", 0, 0, 0], ["F", "2b", 0, 0.5, 0.5], ["F", "8l", 0, 0.2282, 0.1261]], "relaxed_in": "r²SCAN", "starting_structure": "a calculated one from the Alexandria database"}, "values": {"filled_shells": {"Cs 5p": {"electrons_per_atom": 5.9, "centre_eV": -7.18, "lower_mark_eV": -7.4, "upper_mark_eV": -6.2}, "Pb 6s": {"electrons_per_atom": 1.4, "centre_eV": -6.07, "lower_mark_eV": -8.6, "upper_mark_eV": -0.2}, "Pb 6p": {"electrons_per_atom": 0.7, "centre_eV": -4.77, "lower_mark_eV": -6.3, "upper_mark_eV": -3.8}, "F 2p": {"electrons_per_atom": 5.7, "centre_eV": -3.64, "lower_mark_eV": -5.4, "upper_mark_eV": -3.1}}, "states_at_the_fermi_level_per_eV_per_atom": 0.14, "mean_states_per_eV_per_atom_in_ranges_from_the_fermi_level": {"−1.5 to 0 eV": 0.083, "−0.3 to 0 eV": 0.18, "0 to 0.3 eV": 0.13, "0 to 1.5 eV": 0.083}, "shares_at_the_fermi_level_percent": {"F 2p": 51, "Pb 6s": 41, "Pb 6p": 2, "the rest": 6}, "states_at_the_fermi_level_per_eV_per_atom_of_its_element": {"Pb 6s": 0.46, "Pb 6p": 0.023, "F 2p": 0.12}}, "ground_state": {"method": "r²SCAN", "program": "our DFT code", "energy_above_hull_meV_per_atom": 71, "magnetic_order": "none"}, "notes_on_the_results": {"notes": ["Within 1.5 eV of the Fermi level the density of states, per eV and atom and averaged over about 0.1 eV, is highest (0.29) at −0.35 eV. It stays above half of that from −0.53 to −0.03 eV. Unaveraged, it is under 0.002, as in a gap or a very light band, from about −2.89 to −0.64 eV.", "The remaining notes are on the crystal's structure and ground state.", "In our runs, under 1% of the halogen-rich crystals that began from a measured structure were metals without moments. So the real crystal may distort, split its valences or take moments, and have a gap, though HSE06 seldom opened one in such a metal's own structure."]}, "run_times": {"this_property": ["Our DFT code, r²SCAN single point with density of states (8 atoms, 8×8×8 k-mesh, 15×15×15 k-mesh for the density of states): 39 s on 16 vCPUs (Intel Xeon)."]}}